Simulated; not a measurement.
{"formula": "C12H12N4NiO4", "space_group": "Fddd", "property": "effective masses", "method": {"name": "r²SCAN+rVV10 without spin–orbit coupling or phonons, as the bare bands' conductivity masses, averaged over each edge's carriers at 300 K", "program": "The DFT code and BoltzTraP2 26.3.1", "known_error": "We have no test on magnets or on bands as narrow as its electrons' and holes', whose masses depend strongly on the functional, and whose real carriers often hop as small polarons."}, "notes": ["A carrier's mass is the harmonic mean over directions.", "The distance to the next band is the least at one k-point, among the states within 0.1 eV of the edge.", "The masses are averaged over magnetic domains.", "The moments are held in their order, which a real crystal may have lost at 300 K. Another order, even of nearly the same energy, can halve or double a heavy mass.", "Values are capped at 50 mₑ. A heavier mass is only rough, and the interpolation's noise can make it far too light.", "The remaining notes are on the crystal's structure and ground state.", "Without a U, the gap in r²SCAN+rVV10 of a compound with moments on an open d shell can be several times too narrow.", "r²SCAN+rVV10 can choose the wrong magnetic order, or give one to a crystal that really has none."], "structure": {"origin_choice": 2, "cell": {"a": 5.409, "b": 16.546, "c": 29.26}, "sites": [["Ni", "8a", 0.125, 0.125, 0.125], ["C", "16f", 0.125, 0.5782, 0.125], ["C", "16g", 0.125, 0.125, 0.2918], ["C", "32h", 0.0279, 0.0601, 0.2663], ["C", "32h", 0.034, 0.0626, 0.2194], ["O", "32h", 0.0814, 0.2935, 0.8754], ["N", "16g", 0.125, 0.125, 0.0549], ["N", "16g", 0.125, 0.125, 0.3377], ["H", "32h", 0.0339, 0.262, 0.4495], ["H", "32h", 0.0825, 0.0739, 0.3551], ["H", "32h", 0.045, 0.2573, 0.5335]], "relaxed_in": "r²SCAN+rVV10", "starting_structure": "a measured one from the Crystallography Open Database"}, "values": {"electron_mass_mₑ": 6.9, "electron_masses_by_direction_mₑ": {"along a": 2.9, "along b": 12, "along c": "over 50"}, "electron_density_of_states_mass_mₑ": 6.4, "effective_density_of_conduction_states_at_300_K_per_cm3": 4.1e+20, "distance_to_the_next_conduction_band_of_its_spin_eV": 0.0, "hole_mass_mₑ": "over 50", "hole_masses_by_direction_mₑ": {"along a": "over 50", "along b": "over 50", "along c": "over 50"}, "hole_density_of_states_mass_mₑ": 13, "effective_density_of_valence_states_at_300_K_per_cm3": 1.2e+21, "distance_to_the_next_valence_band_of_its_spin_eV": 0.01}, "ground_state": {"method": "r²SCAN+rVV10", "program": "dft", "energy_above_hull_meV_per_atom": 154, "magnetic_order": "antiferromagnetic"}, "notes_on_the_results": {"notes": ["Electrons: 2.94 mₑ along a, 11.7 along b and 81 along c, with a harmonic mean of 6.85. Their density-of-states mass, with all bands and valleys, is 6.42 mₑ. At the edge's own wavevector, the next band of its spin lies 0.02 eV higher. Among the states within 0.1 eV of the edge, that vertical distance falls to zero.", "Holes: 55 mₑ along a, 79 along b and 110 along c, with a harmonic mean of 75. Their density-of-states mass, with all bands and valleys, is 13.5 mₑ. At the edge's own wavevector, the next band of its spin lies 0.03 eV lower. Among the states within 0.1 eV of the edge, that vertical distance falls to about 0.01 eV.", "The magnetic cell is twice as large as the crystal's primitive cell. That folds the bands, so the next band can be the same one, brought from another wavevector."]}, "run_times": {"this_property": ["r²SCAN+rVV10 single point with band energies, 7 runs (132 atoms, 60 k-points, spin-polarised): from 2.7 min (bands at 31 k-points) to 10 min (bands at 251 k-points) on 16 vCPUs (AMD EPYC), summing to 46 min.", "BoltzTraP2, band interpolation and Boltzmann transport (132 atoms, 24 bands, 347 irreducible k-points): 4 s on 4 vCPUs (Intel Xeon).", "Together these used 12 vCPU-hours."]}}